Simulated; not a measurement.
{"formula": "BaMg(CO3)2", "space_group": "R-3m", "property": "electronic permittivity and Born charges", "method": {"name": "HSE06 perturbation theory, with the ions held, on the structure from r²SCAN", "program": "dft", "known_error": "In our tests of HSE06 on 19 crystals without moments, the electronic permittivity was typically 2% from the measured one, and at worst 35% too low."}, "notes": ["The indices and the reflectance, at normal incidence, hold well below the gap and above the vibrations, and the polarisability is by Clausius and Mossotti's relation. A single permittivity is a mean over directions, and the single index and the reflectance follow from the mean electronic permittivity. The principal indices are listed lowest first, and the birefringence is their spread.", "Tensors have x along a and y in the plane of a and b, and a Born tensor is that of the atom at its site's listed position, with a row for each direction of the field.", "The remaining notes are on the crystal's structure and ground state.", "The gap in r²SCAN is typically 20 to 30% too narrow, by our tests."], "caution": "Some of these results are doubtful; see the notes after them.", "values": {"electronic_permittivity": 2.64, "refractive_index": 1.62, "principal_refractive_indices": [1.507, 1.68, 1.68], "birefringence": 0.172, "reflectance_below_the_gap": 0.057, "electronic_polarisability_Å3_per_formula_unit": 10.2, "electronic_permittivity_tensor": [[2.82, 0, 0], [0, 2.82, 0], [0, 0, 2.27]], "born_charges_e": [{"site": "Ba", "mean": 2.65, "tensor": [[2.76, 0, 0], [0, 2.76, 0], [0, 0, 2.43]]}, {"site": "Mg", "mean": 2.39, "tensor": [[2.48, 0, 0], [0, 2.48, 0], [0, 0, 2.22]]}, {"site": "C", "mean": 2.17, "tensor": [[3.08, 0, 0], [0, 3.08, 0], [0, 0, 0.35]]}, {"site": "O", "mean": -1.56, "tensor": [[-2.19, 0.51, 0], [0.51, -1.61, 0], [0.09, -0.05, -0.89]]}]}, "measured": ["Measured: refractive index 1.519 (at 589 nm, along c, 298 K, immersion).", "Measured: refractive index 1.694 (at 589 nm, in the basal plane, 298 K, immersion)."], "structure": {"cell": {"a": 5.034, "c": 16.578}, "sites": [["Ba", "3a", 0, 0, 0], ["Mg", "3b", 0, 0, 0.5], ["C", "6c", 0, 0, 0.2404], ["O", "18h", 0.1471, 0.8529, 0.2426]], "relaxed_in": "r²SCAN", "starting_structure": "a calculated one from the Materials Project"}, "ground_state": {"method": "r²SCAN", "program": "dft", "energy_above_hull_meV_per_atom": 2, "magnetic_order": "none"}, "notes_on_the_results": {"notes": ["The structure's stability wasn't tested in HSE06. In r²SCAN a vibration at Γ is imaginary, at 52i cm⁻¹."]}, "run_times": {"this_property": ["HSE06 single point (10 atoms, 25 k-points): 5 s on 16 vCPUs (AMD EPYC).", "HSE06 DFPT permittivity and Born charges with their ground state (10 atoms, 25 k-points, 72-point k-mesh for the field's response in a reduced basis, 3×3×3 k-mesh for the exact exchange in that response): 6.4 min on 32 vCPUs (AMD EPYC).", "Together these used 3.5 vCPU-hours."]}}